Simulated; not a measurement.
{"formula": "Ca2NpVO6", "space_group": "P2_1/c", "property": "band gap", "method": {"name": "HSE06, without phonons or spin–orbit coupling", "program": "dft", "known_error": "We have no test on such magnets, and in our tests on four magnetic dioxides of actinides HSE06 missed the measured gap by 0.3 eV on average."}, "notes": ["The least direct gap is taken within one spin.", "HSE06 can hold up moments and open a false gap in a compound that is really a metal, as many with one d electron or a mixed valence are.", "Spin–orbit coupling, which is left out, splits a partly filled f shell, and may change this gap markedly.", "Coordinates of k are in the reciprocal axes of the conventional cell.", "The remaining notes are on the crystal's structure and ground state.", "A partly filled 5f shell has several states in r²SCAN, and a calculation can end in one that is up to 0.1 eV per atom above the lowest, with another gap and another ranking of the magnetic orders.", "The ground state's moments on neptunium are the spins alone, without the orbital moments that spin–orbit coupling brings. The real moments on neptunium, and their order, may be quite different, or they may vanish.", "r²SCAN puts the filled 5f levels of neptunium too high and the empty ones too low, so the real gap may be much wider than r²SCAN's, as it was by 1.5 to 2 eV in our tests of three dioxides.", "r²SCAN can choose the wrong magnetic order, or give one to a crystal that really has none."], "values": {"band_gap_eV": 1.93, "gap_type": "indirect", "valence_top_at": "zone-boundary point k = (0.5, 0.5, −0.5)", "conduction_bottom_at": "zone-boundary point k = (0.5, 0, 0)", "least_direct_gap_eV": 2.09, "least_direct_gap_at": "zone-boundary point k = (0.5, 0, 0)", "band_gap_with_spin_orbit_eV": null}, "structure": {"cell": {"a": 5.506, "b": 5.78, "c": 9.624, "beta": 124.58}, "sites": [["Ca", "4e", 0.2619, 0.0562, 0.7472], ["Np", "2a", 0, 0, 0], ["V", "2d", 0.5, 0, 0.5], ["O", "4e", 0.159, 0.0409, 0.2627], ["O", "4e", 0.2594, 0.6879, 0.0514], ["O", "4e", 0.3631, 0.2037, 0.0577]], "relaxed_in": "r²SCAN", "starting_structure": "a calculated one from the Alexandria database"}, "ground_state": {"method": "r²SCAN", "program": "dft", "energy_above_hull_meV_per_atom": 79, "band_gap_eV": 0.24, "band_gap_with_spin_orbit_eV": 0.28, "magnetic_order": "ferromagnetic"}, "notes_on_the_results": {"notes": ["Both edges belong to the majority spin.", "HSE06 with spin–orbit coupling isn't set up here for magnets. The change that the coupling makes in r²SCAN would leave a gap of 1.97 eV, but what it does to this partly filled shell there needn't hold in HSE06."]}, "run_times": {"this_property": ["HSE06 single point with band energies, 2 runs (20 atoms, 36 k-points, bands at 8 k-points, spin-polarised): 10 to 17 min each on 16 vCPUs (Intel Xeon).", "PBEsol+U single point, 2 runs (20 atoms, 12 k-points, spin-polarised): 8 to 19 s each on 4 vCPUs (AMD EPYC).", "PBEsol+U search for the lowest filling of the orbitals (20 atoms, 12 k-points, spin-polarised, light settings): 57 s on 4 vCPUs (AMD EPYC).", "Together these used 7.3 vCPU-hours."]}}